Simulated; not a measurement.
{"material": "amorphous SiO₂/largely crystalline HfO₂ with an oxide layer of 75% C and 25% Ag", "family": "dipole layers between amorphous silica and largely crystalline hafnia", "design": {"dopant": "C", "codopant": "Ag", "share": 25}, "added_cations_1e14_per_cm2": {"Ag": 1.81, "C": 5.44}, "method": "Learned potentials made this structure. NEP89 quenched the two films, and PET-MAD relaxed them, and then, with every mass set to 25 u, melted the middle of the stack at 5000 K, held it at 3200 K for 4.5 ps, cooled it to 1400 K in 9 ps and then to 100 K, and relaxed it. r²SCAN at 500 eV (PAW, Γ point, dipole correction) then relaxed it for up to 12 steps, towards 0.12 eV/Å. Atoms tagged 0 stayed where the potentials put them, and those tagged 2 moved as one body. The undoped stacks' and crystalline oxides' values were calculated beforehand in the DFT code, with the same PAW files. A threshold shift is the vacuum step of a blank, which is the same stack with a layer of HfO₂, less this stack's. In trials with C alone, no chain of bonds joined the silica to the hafnia in 12 of 16 cells. The shift of such a cell is that of two separate faces with the oxide between them, and not of a bonded gate stack. About half of the carbon was free CO₂.", "check_against_measurements": "This method missed its check: for six elements, differences between mean shifts were 0.32 V off, where 0.25 was allowed and predicting no change gives 0.44. That supports a large change's direction, and not its size. The other quantities are unchecked. No measured shift was compared for Ag. No measured shift was compared for C.", "limits": "There is no silicon channel, gate metal or fixed charge, and the layer was put at the interface by hand. The potentials have no explicit long-range electrostatics. PET-MAD's energies favour large dipoles more than r²SCAN's do, so it probably exaggerates differences between layers. The slab's free faces can set its gap. The melt's height is fixed by an assumed volume for each oxide, which the added thickness mostly repeats.", "note": "This is one small glass. Its step scatters from glass to glass by 0.6 to 1.2 V, depending on the layer, so only the mean of many is a prediction. A state's shares are as the DFT code divides it among the atoms, and another division would give other shares.", "zero_of_the_shifts": "The blank only adds HfO₂ to HfO₂, which should shift nothing, yet its vacuum step lies 0.26 ± 0.05 V from that of the stack with no layer, for an unknown cause. So the zero of these shifts is unsure by about that much, and those from the blank were mostly more negative than the measured ones.", "threshold_shift_of_all_cells_V": {"mean": -0.97, "standard_error": 0.121, "cells": 117, "mean_from_the_stack_with_no_layer": -0.696}, "r2SCAN": {"vacuum_step_hafnia_less_silica_eV": 1.12, "slab_gap_eV": 2.554, "highest_filled_state_shares": {"O": 0.51, "Si": 0.0, "Hf": 0.03, "C": 0.0, "Ag": 0.46}, "lowest_empty_state_shares": {"O": 0.66, "Si": 0.32, "Hf": 0.0, "C": 0.01, "Ag": 0.01}, "threshold_shift_V": -2.669, "largest_force_left_eV_per_angstrom": 0.847, "dopants": {"Ag": {"effective_coordination_number": 2.85, "oxygen_bond_angstrom": 2.297, "share_of_its_oxygens_on_Si": 0.0, "share_of_its_oxygens_on_Hf": 0.8}, "C": {"effective_coordination_number": 2.23, "oxygen_bond_angstrom": 1.199, "share_of_its_oxygens_on_Si": 0.14, "share_of_its_oxygens_on_Hf": 0.29}}, "Si_O_Si_bridges": 47, "oxygens_on_one_Si": 2, "O_O_bonds": 0}, "structure_from_the_learned_potentials": {"cell_angstrom": [10.5, 10.5, 30.0], "elements": "O O Si O O O O O O O Si O O O Si Si O O Si Si O O Si Si O O Si O Si Si O Si Si Si Si Si O Si Si O Si O Si O O O O O Si O O O O O O Si O O O O O O O Si O O Si O O O O O Hf O O Hf O O O O O Hf Hf Hf O Hf O O O O Hf O O O Hf O O Hf Hf O O O O O O O Hf O O O Hf Hf Hf O O O O O O O O Hf O O O Hf Hf Hf O Hf O Hf O O Hf O O O O Hf Hf Hf O O C C O O O O Ag O O O O C O O C C O O O C Ag", "tags": "010111010010110100001001011111000111000000000101000011110111110111111000211212212211112222212211112211211212211121122121221121121222211211221221111111111111111111111", "positions_angstrom": [[8.918, 8.432, 8.42], [3.436, 0.292, 12.333], [9.775, 1.052, 7.186], [8.008, 10.284, 10.175], [9.455, 8.166, 10.95], [5.661, 0.699, 11.074], [4.837, 8.443, 8.018], [9.694, 6.64, 13.097], [6.283, 1.078, 8.634], [0.777, 1.049, 6.599], [6.395, 7.894, 11.88], [5.702, 6.305, 5.589], [0.725, 0.043, 11.059], [4.746, 6.558, 9.974], [7.134, 6.383, 6.462], [0.631, 10.319, 12.666], [3.78, 4.45, 5.334], [2.109, 9.531, 5.474], [1.842, 8.138, 6.315], [5.511, 2.351, 7.988], [7.61, 8.313, 12.868], [2.535, 3.349, 7.288], [4.111, 5.93, 5.985], [7.858, 3.957, 10.403], [6.579, 3.515, 7.765], [9.96, 9.353, 13.181], [0.475, 1.308, 10.014], [3.846, 4.954, 11.798], [9.183, 8.087, 12.551], [8.352, 8.719, 9.887], [4.159, 5.885, 7.609], [8.142, 3.76, 7.487], [2.794, 3.078, 8.857], [0.534, 2.702, 12.542], [2.342, 4.522, 11.377], [10.052, 5.254, 12.333], [8.94, 2.442, 6.887], [2.239, 0.499, 6.172], [9.228, 8.556, 6.829], [8.087, 7.658, 6.06], [5.133, 6.892, 8.452], [8.111, 5.044, 6.462], [3.501, 2.99, 6.024], [4.367, 2.756, 9.057], [4.866, 2.257, 6.514], [10.393, 2.434, 11.059], [2.849, 6.98, 5.666], [6.326, 4.516, 10.54], [3.508, 9.333, 8.347], [3.264, 0.193, 7.453], [6.653, 6.576, 8.004], [2.259, 8.384, 7.884], [6.979, 7.958, 10.343], [1.037, 5.479, 11.663], [2.063, 3.167, 12.257], [4.474, 10.135, 11.245], [0.204, 7.961, 6.372], [2.359, 4.325, 9.775], [7.64, 2.354, 10.644], [5.952, 6.398, 12.282], [5.089, 8.829, 11.961], [0.423, 1.3, 13.39], [8.663, 4.085, 8.998], [6.939, 0.991, 10.127], [3.638, 9.777, 9.904], [8.784, 4.832, 11.415], [5.212, 5.527, 11.135], [1.871, 1.825, 9.386], [10.249, 3.916, 13.289], [9.102, 10.183, 6.577], [2.8, 1.732, 5.241], [9.939, 0.973, 8.806], [10.353, 7.956, 24.332], [5.039, 10.355, 21.055], [10.452, 2.347, 19.01], [6.853, 2.708, 24.335], [1.594, 5.136, 21.087], [1.606, 4.001, 24.706], [3.353, 1.232, 22.945], [5.114, 7.821, 20.898], [10.351, 9.207, 22.749], [3.353, 2.706, 24.333], [5.193, 1.146, 19.432], [10.313, 8.98, 20.615], [10.345, 10.332, 19.13], [8.597, 6.385, 19.536], [8.603, 1.562, 24.759], [3.353, 6.483, 22.947], [6.854, 6.482, 22.946], [8.601, 9.251, 24.707], [8.603, 5.37, 23.234], [8.618, 10.324, 21.069], [10.354, 6.485, 22.943], [1.602, 1.56, 24.757], [1.497, 1.164, 19.434], [10.235, 8.751, 16.154], [3.462, 10.147, 18.947], [10.332, 3.7, 20.585], [3.353, 7.956, 24.334], [5.103, 1.56, 24.758], [1.668, 10.354, 21.029], [1.558, 7.499, 16.851], [10.352, 1.234, 22.946], [3.336, 2.161, 19.211], [8.595, 7.807, 20.95], [5.104, 6.81, 24.759], [5.112, 6.356, 19.468], [6.852, 9.206, 22.75], [10.352, 3.957, 22.752], [6.864, 10.374, 19.168], [6.885, 8.987, 20.612], [8.644, 1.104, 19.138], [6.854, 7.955, 24.334], [3.362, 7.49, 19.116], [6.723, 2.391, 18.926], [5.099, 4.001, 24.707], [8.6, 4.002, 24.709], [3.34, 5.033, 19.156], [6.853, 1.233, 22.947], [5.15, 2.594, 20.896], [8.605, 6.81, 24.759], [5.103, 0.12, 23.234], [6.87, 7.552, 19.082], [1.564, 2.608, 20.921], [3.353, 3.956, 22.749], [3.349, 3.664, 20.626], [6.865, 3.708, 20.577], [1.602, 0.121, 23.231], [5.119, 5.124, 21.08], [5.103, 5.371, 23.234], [5.102, 9.25, 24.707], [8.602, 0.122, 23.234], [6.853, 3.955, 22.751], [5.055, 6.155, 17.022], [3.363, 8.888, 20.639], [1.601, 9.251, 24.705], [1.597, 7.821, 20.887], [8.59, 5.103, 21.112], [3.353, 9.205, 22.749], [10.353, 2.706, 24.335], [1.592, 6.356, 19.472], [1.602, 5.371, 23.234], [1.602, 6.81, 24.759], [8.581, 2.586, 20.669], [0.642, 8.133, 16.517], [7.12, 2.062, 13.841], [6.594, 2.982, 14.333], [2.148, 2.861, 15.358], [4.474, 0.655, 17.282], [8.628, 1.241, 17.176], [9.968, 1.097, 15.601], [1.91, 9.628, 13.436], [3.876, 10.034, 14.423], [5.566, 7.57, 15.261], [1.429, 4.654, 16.638], [3.152, 10.145, 13.491], [10.318, 5.112, 19.149], [7.662, 1.158, 13.369], [3.372, 0.263, 17.721], [1.794, 3.753, 16.01], [10.314, 7.549, 19.096], [2.197, 0.507, 17.349], [6.89, 5.097, 19.115], [5.313, 6.88, 16.142], [7.028, 2.658, 16.708]]}, "structure_after_r2SCAN": {"cell_angstrom": [10.5, 10.5, 30.0], "elements": "O O Si O O O O O O O Si O O O Si Si O O Si Si O O Si Si O O Si O Si Si O Si Si Si Si Si O Si Si O Si O Si O O O O O Si O O O O O O Si O O O O O O O Si O O Si O O O O O Hf O O Hf O O O O O Hf Hf Hf O Hf O O O O Hf O O O Hf O O Hf Hf O O O O O O O Hf O O O Hf Hf Hf O O O O O O O O Hf O O O Hf Hf Hf O Hf O Hf O O Hf O O O O Hf Hf Hf O O C C O O O O Ag O O O O C O O C C O O O C Ag", "tags": "010111010010110100001001011111000111000000000101000011110111110111111000211212212211112222212211112211211212211121122121221121121222211211221221111111111111111111111", "positions_angstrom": [[8.918, 8.432, 8.42], [3.455, 0.296, 12.335], [9.775, 1.052, 7.186], [8.029, 10.292, 10.163], [9.451, 8.13, 10.927], [5.673, 0.673, 11.06], [4.837, 8.443, 8.018], [9.704, 6.641, 13.088], [6.283, 1.078, 8.634], [0.777, 1.049, 6.599], [6.402, 7.908, 11.874], [5.702, 6.305, 5.589], [0.726, 0.021, 11.02], [4.754, 6.557, 9.965], [7.134, 6.383, 6.462], [0.651, 10.329, 12.648], [3.78, 4.45, 5.334], [2.109, 9.531, 5.474], [1.842, 8.138, 6.315], [5.511, 2.351, 7.988], [7.626, 8.324, 12.838], [2.535, 3.349, 7.288], [4.111, 5.93, 5.985], [7.866, 3.958, 10.417], [6.579, 3.515, 7.765], [9.973, 9.359, 13.128], [0.485, 1.303, 10.016], [3.847, 4.982, 11.774], [9.2, 8.086, 12.538], [8.354, 8.722, 9.892], [4.159, 5.885, 7.609], [8.142, 3.76, 7.487], [2.794, 3.078, 8.857], [0.574, 2.699, 12.52], [2.346, 4.548, 11.352], [10.069, 5.258, 12.327], [8.94, 2.442, 6.887], [2.239, 0.499, 6.172], [9.228, 8.556, 6.829], [8.087, 7.658, 6.06], [5.133, 6.892, 8.452], [8.111, 5.044, 6.462], [3.501, 2.99, 6.024], [4.367, 2.756, 9.057], [4.866, 2.257, 6.514], [10.406, 2.441, 11.036], [2.849, 6.98, 5.666], [6.334, 4.52, 10.529], [3.508, 9.333, 8.347], [3.264, 0.193, 7.453], [6.653, 6.576, 8.004], [2.259, 8.384, 7.884], [6.963, 7.986, 10.324], [1.045, 5.504, 11.635], [2.086, 3.184, 12.195], [4.477, 10.13, 11.252], [0.204, 7.961, 6.372], [2.366, 4.344, 9.744], [7.644, 2.355, 10.634], [5.969, 6.408, 12.264], [5.077, 8.813, 11.959], [0.563, 1.304, 13.327], [8.663, 4.085, 8.998], [6.948, 0.988, 10.133], [3.642, 9.771, 9.901], [8.796, 4.842, 11.406], [5.223, 5.531, 11.134], [1.877, 1.823, 9.365], [10.283, 3.916, 13.25], [9.102, 10.183, 6.577], [2.8, 1.732, 5.241], [9.939, 0.973, 8.806], [10.477, 8.566, 24.113], [5.149, 10.966, 20.799], [10.615, 2.993, 18.811], [6.976, 3.318, 24.116], [1.711, 5.741, 20.855], [1.729, 4.611, 24.488], [3.476, 1.842, 22.726], [5.238, 8.436, 20.692], [10.475, 9.817, 22.53], [3.476, 3.316, 24.114], [5.306, 1.754, 19.193], [10.432, 9.618, 20.396], [10.468, 10.975, 18.916], [8.748, 7.017, 19.31], [8.727, 2.172, 24.54], [3.476, 7.093, 22.728], [6.978, 7.092, 22.728], [8.725, 9.861, 24.488], [8.727, 5.98, 23.015], [8.729, 10.94, 20.849], [10.477, 7.095, 22.724], [1.725, 2.17, 24.538], [1.637, 1.789, 19.294], [10.421, 9.318, 16.05], [3.383, 10.78, 18.746], [10.469, 4.332, 20.369], [3.477, 8.567, 24.115], [5.226, 2.17, 24.539], [1.772, 10.964, 20.845], [1.751, 8.072, 16.76], [10.476, 1.844, 22.727], [3.443, 2.796, 18.96], [8.727, 8.429, 20.72], [5.227, 7.42, 24.54], [5.218, 7.002, 19.26], [6.976, 9.816, 22.531], [10.476, 4.568, 22.533], [6.992, 10.956, 18.916], [7.015, 9.604, 20.393], [8.718, 1.773, 18.931], [6.978, 8.565, 24.115], [3.506, 8.132, 18.907], [6.838, 2.947, 18.821], [5.222, 4.611, 24.488], [8.723, 4.612, 24.49], [3.474, 5.668, 18.942], [6.977, 1.843, 22.728], [5.234, 3.199, 20.689], [8.729, 7.42, 24.54], [5.226, 0.73, 23.015], [6.991, 8.137, 18.877], [1.7, 3.212, 20.743], [3.476, 4.567, 22.53], [3.475, 4.278, 20.404], [6.974, 4.302, 20.392], [1.725, 0.731, 23.012], [5.298, 5.733, 20.829], [5.226, 5.981, 23.016], [5.226, 9.861, 24.488], [8.725, 0.732, 23.015], [6.976, 4.566, 22.532], [5.241, 7.068, 16.836], [3.481, 9.506, 20.44], [1.724, 9.861, 24.486], [1.718, 8.44, 20.665], [8.701, 5.723, 20.871], [3.476, 9.815, 22.531], [10.476, 3.316, 24.116], [1.725, 6.985, 19.264], [1.726, 5.981, 23.016], [1.725, 7.42, 24.54], [8.722, 3.208, 20.464], [0.823, 8.702, 16.441], [7.568, 2.421, 14.462], [7.111, 3.444, 14.784], [2.121, 3.323, 15.229], [4.557, 1.147, 17.093], [8.73, 2.179, 16.99], [10.655, 1.658, 16.266], [1.926, 9.579, 13.37], [3.848, 10.027, 14.426], [6.234, 8.68, 15.47], [1.728, 5.308, 16.363], [3.145, 10.126, 13.483], [10.462, 5.737, 18.909], [8.0, 1.424, 14.043], [3.421, 0.807, 17.483], [1.934, 4.312, 15.812], [10.441, 8.192, 18.86], [2.279, 1.034, 17.0], [7.068, 5.647, 18.788], [5.744, 7.898, 16.166], [8.008, 4.339, 17.205]]}, "run_times": ["melt and quench of 2 cells with the learned potential PET-MAD, 64 runs (165 atoms): 2,186 to 5,695 s each on 4 vCPUs (AMD EPYC, Intel Xeon).", "r²SCAN relaxation, 126 runs (165 atoms): 220 to 1,682 s each on 16 vCPUs (AMD EPYC, Intel Xeon).", "HSE06 single point, 4 runs (165 atoms): 579 to 944 s each on 16 vCPUs (AMD EPYC, Intel Xeon)."]}